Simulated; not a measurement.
{"formula": "Zn2Ti3O8", "space_group": "P4_332", "property": "point defect", "of": {"defect": "Dy on Zn's site"}, "method": {"name": "r²SCAN supercell at one k-point, searched from several starting structures in PBEsol, corrected for its size, and set against HSE06's band edges, with the 4f electrons of Dy held in the core, as many as Dy³⁺ has", "program": "VASP 6.6.1, with our DFT code for the band edges and the permittivity, and pydefect 0.10.1 for the correction", "known_error": "This sort of defect wasn't checked systematically, but donors' levels deeper than 0.1 eV were 0.4 eV from measured ones on average, and anion vacancies' 0.6 eV; any level at which the 4f shell of Dy gains or loses an electron is missing, and so is any charge that needs one; formation energies were 0.5 eV off for Schottky and Frenkel pairs, nearly all in halides, and a like calculation of neutral oxygen vacancies was 0.8 eV off."}, "notes": ["Charges from +1 to −1 were calculated, in a supercell of 104 atoms whose images lie 11.8 Å apart. There, at one mean-value k-point, away from Γ, VASP relaxed ten defect structures with PBEsol, and then, with r²SCAN, the best at each charge that the defect held. A relaxation stops, often at its first step in the second functional, once it is predicted to gain under 4 meV more in the first or 8 meV in the second, and that gain is counted. One that runs out of steps may have up to 50 meV left. The size correction (after Kumagai and Oba) uses a static permittivity of 23.", "Only the nearest neighbours are listed, so longer bonds may be left out. In such a compound of Ti, HSE06's gap may be too wide as well as too narrow, and the levels' depths err with it. The edges' error also passes into the formation energies of charged states, and of those with a shallow or localised carrier.", "The remaining notes are on the crystal's structure and ground state.", "In a wide-gap oxide of Ti, V, Nb, Ta, Mo or W, the gap in r²SCAN is typically 0 to 15% below the measured edge of absorption, by our tests."], "caution": "Some of these results are doubtful; see the notes after them.", "values": {"host_band_gap_eV": 4.42, "stable_charges": [1, 0], "further_charges_may_be_stable": true, "transition_levels": [{"charges": "+1/0", "above_valence_band_eV": 4.2, "below_conduction_band_eV": 0.22, "kind": "electron localised at the defect"}], "formation_energy_with_fermi_level_at_valence_band_top_eV": {"+1": -2.24, "0": 1.96}, "formation_energy_with_fermi_level_in_mid_gap_eV": -0.03, "growth_for_these_energies": {"favours_the_defect": "most", "chemical_potentials_from_elements_at_0_K_eV": {"Dy": -5.2, "Zn": 0.0}, "in_equilibrium_with": ["elemental Zn", "solid TiO₂ from the Materials Project", "solid Dy₂Ti₂O₇ from the Materials Project"]}, "unpaired_electrons_outside_4f_shells": {"+1": 0, "0": 1}, "capture_of_a_carrier": {"charge_before": 0, "captures": "hole", "zero_phonon_line_eV": 4.2, "relaxation_energy_eV": 0.78, "mean_phonon_energy_meV": 77, "huang_rhys_factor": 10.1, "classical_barrier_to_nonradiative_capture_eV": 3.76, "emission_peak_if_radiative_eV": 3.42, "emission_width_at_300_K_eV": 0.61}}, "structure": {"cell": {"a": 8.375}, "sites": [["Zn", "8c", 0.2565, 0.2565, 0.2565], ["Ti", "12d", 0.125, 0.3628, 0.8872], ["O", "8c", 0.3916, 0.3916, 0.3916], ["O", "24e", 0.1071, 0.1397, 0.3911]], "relaxed_in": "r²SCAN", "starting_structure": "a calculated one from the Open Quantum Materials Database"}, "ground_state": {"method": "r²SCAN", "program": "our DFT code", "energy_above_hull_meV_per_atom": 0, "magnetic_order": "none"}, "notes_on_the_results": {"notes": ["Aligned by the mean electrostatic potential, HSE06's valence-band top lies 0.75 eV below r²SCAN's, and its conduction-band bottom 0.56 eV above r²SCAN's, whose gap is 3.11 eV with the supercell's settings. Unless it is said below, a deep level stays put while those edges move, so its depth changes by that edge's shift.", "At the level (+1/0) the electron is localised on a single Ti (one with 6 O neighbours). Its energy is taken from the orbital that it fills, in the distorted cell with that orbital empty, since r²SCAN would spread it out, and moves with the conduction-band bottom from r²SCAN to HSE06. It isn't known whether the defect can turn negative, since no starting structure put a second electron into the first one's distortion.", "At a charge of +1, it has 4 O at 2.10 Å, where Zn had 4 O at 1.95 Å. At a charge of 0 the defect has the localised electron. 76% of its orbital is on one Ti. The Ti's 6 bonds to O, of 1.86 to 2.08 Å, lengthen by between 0.04 and 0.09 Å.", "At a charge of 0 the defect can capture a hole from the valence-band top, which frees 4.20 eV. The atoms then move, by 1.3 amu^½ Å in mass-weighted distance, and give 0.78 eV to phonons, so the emission peaks at 3.42 eV. Of that relaxation, 0.27 eV is the correction for the cell's size, mostly for the ions' polarisation beyond it. The motion and its forces are only those within the cell. By the forces that set off that motion, the phonons' mean energy is 77 meV, and so the Huang–Rhys factor is 10. That makes the band 0.58 eV wide at half its height in the cold, and 0.61 eV at 300 K. The two states' parabolas cross 3.8 eV up, which is the classical barrier to capture without light. Any error in HSE06's gap passes into these energies. Stiff modes rule the phonons' mean energy, so the Huang–Rhys factor is a lower bound. This isn't the light of a transition within Dy's own d or f shells, which wasn't calculated. The hole is taken from its band's edge, though by this method it first traps itself in this crystal, by 0.45 eV, which would lower the zero-phonon line by as much. In our tests in GaN, this method's emission peaks were 0.15 to 0.9 eV too low.", "The 4f electrons of Dy are held in the core, so any band edge, level or trapping that they would bring is left out. At a charge of −1 the extra electrons spread widely from each of the search's usual starting structures that settled in PBEsol, whose conduction band lies too low. So four distorted starting structures were relaxed again at a k-point where that band lies 0.22 eV higher. None gave a settled structure with those electrons localised in the gap. A DX centre isn't ruled out.", "O₂ is taken as no richer than at 1000 K and 1 bar, and all else is at 0 K. With the Fermi level less than 2.24 eV above the valence-band top its energy is below zero, so it would form until it had pushed the Fermi level back.", "The remaining notes are on the crystal's structure and ground state.", "Learned potentials relaxed some other structures of this formula and put them higher, and DFT didn't calculate them, so one may still be lower."]}, "run_times": {"this_property": ["Our DFT code, r²SCAN single point (52 atoms, 3×3×3 k-mesh): 46 s on 4 vCPUs (Intel Xeon Platinum 8259CL).", "Our DFT code, HSE06 single point with band energies (52 atoms, 3×3×3 k-mesh, bands at 1 k-point): 3.3 min on 32 vCPUs (AMD EPYC).", "Our DFT code, r²SCAN single point with band energies (52 atoms, 32 k-points, bands at 4 k-points): 13 s on 16 vCPUs (AMD EPYC).", "Our DFT code, r²SCAN DFPT Γ-point phonons, permittivity and Born charges with their ground state (52 atoms, 3×3×3 k-mesh, further k-points of its own for the field's response): 6.8 min on 4 vCPUs (AMD EPYC 9R45).", "pydefect, finite-size charge corrections, 15 runs: 2 to 3 s each on 4 vCPUs, summing to 42 s.", "Its runs, timed or not, include those on the perfect crystal, and any on an element, but not those behind its hull of competing phases."]}}